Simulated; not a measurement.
{"formula": "KLi2SrH5", "space_group": "P4/mmm", "property": "refractive index and optical absorption", "method": {"name": "r²SCAN by independent particles, moved to HSE06's gap, without excitons, local fields, phonons or spin–orbit coupling", "program": "dft", "known_error": "In our tests on 54 crystals with direct gaps over 1.2 eV, it missed the refractive index measured below the gap by 3% on average, while Abbe numbers were about a quarter too high, and absorption near the edge was often only half the measured."}, "notes": ["The onsets share the error of HSE06's gap. In our tests on 150 semiconductors to which it gave 1 to 4 eV, HSE06 missed the measured gap by 0.3 eV on average, and was up to about 1 eV too narrow in ionic ones.", "The remaining notes are on the crystal's structure and ground state.", "The gap in r²SCAN is typically 20 to 30% too narrow, by our tests."], "caution": "Some of these results are doubtful; see the notes after them.", "structure": {"cell": {"a": 3.999, "c": 7.779}, "sites": [["K", "1a", 0, 0, 0], ["Li", "2h", 0.5, 0.5, 0.2334], ["Sr", "1b", 0, 0, 0.5], ["H", "1c", 0.5, 0.5, 0], ["H", "4i", 0, 0.5, 0.3048]], "relaxed_in": "r²SCAN", "starting_structure": "a calculated one from the Alexandria database"}, "values": {"refractive_index_at_long_wavelengths": 1.75, "electronic_permittivity": 3.08, "refractive_index_at_589_nm": 1.81, "refractive_index_at_589_nm_by_polarisation": {"across c": 1.82, "along c": 1.79}, "birefringence_at_long_wavelengths": 0.021, "birefringence_at_589_nm": 0.028, "abbe_number": null, "onset_of_direct_absorption_at_1_per_μm_eV": 3.82, "onset_above_band_gap_eV": 2.15, "onset_of_direct_absorption_at_10_per_μm_eV": 4.54, "direct_absorption_at_589_nm_per_μm": 0, "efficiency_of_an_ideal_solar_cell_0.5_μm_thick_by_direct_absorption_percent": 0.2}, "ground_state": {"method": "r²SCAN", "program": "dft", "energy_above_hull_meV_per_atom": 38, "magnetic_order": "none"}, "notes_on_the_results": {"notes": ["Every transition is moved up by 0.50 eV, which makes the least direct gap 2.91 eV, as in HSE06. The band gap in HSE06 is 1.67 eV, and without phonons nothing is absorbed between the two.", "The transition across r²SCAN's least direct gap, at Z, is forbidden or nearly so: its Kane energy 2|p|²/m is under 0.01 eV. The first transition at that point whose mean Kane energy is 1 eV or more lies 1.81 eV higher.", "Direct absorption that is under 1 per μm, but can still matter in a thick piece, begins at the least direct gap of 2.91 eV.", "Some polarisation reaches 1 per μm at 3.82 eV, and at 4.19 eV all of them do, a spread of 0.38 eV. By axis, it is first reached at 3.82 eV across c and 4.19 eV along c.", "Up to 10 eV, the mean ε₂, smoothed by 0.1 eV, has peaks of 2.5 at 5.4 eV, 3.6 at 6.4 eV, 4.2 at 7.7 eV and 4.1 at 8.5 eV.", "The mean index rises by 0.0453 from 656 to 486 nm, for an Abbe number of 17.9, which doesn't count, since with phonons the crystal would absorb some of that light across its indirect gap.", "Sunlight (AM1.5G) offers 23.3 mA/cm² above the band gap of 1.67 eV, of which a film 500 nm thick on a mirror, with no reflection at its front, absorbs 0.1 by direct transitions. With only the radiative loss of a perfect absorber with that gap, a film's efficiency would be 0.2%. With so indirect a gap a real film also absorbs with a phonon's help, as silicon does, and could be far more efficient."]}, "run_times": {"this_property": ["HSE06 single point (9 atoms, 128 k-points): 25 s on 16 vCPUs (Intel Xeon).", "r²SCAN single point with independent-particle optics (9 atoms, 128 k-points, 48 bands, k·p interpolation between the k-points): 27 s on 4 vCPUs (Intel Xeon).", "r²SCAN single point with independent-particle optics (9 atoms, 128 k-points, 1 k-point for the optics, 19 empty bands): 7 s on 4 vCPUs (Intel Xeon).", "Together these used 8.9 vCPU-minutes."]}}